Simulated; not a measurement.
{"formula": "Ca3Te2S", "space_group": "P-3m1", "property": "band gap under pressure", "method": {"name": "r²SCAN+rVV10, from cells of slightly less and more volume with the shape and atoms relaxed, at 0 K", "program": "dft", "known_error": "In our tests of r²SCAN on nine mostly stiff crystals without moments, the gap's dE/d ln V was on average 1.0 eV from the measured one and its dE/dP 7 meV per GPa, though a soft crystal's error per GPa can be many times that."}, "notes": ["The slopes leave out spin–orbit coupling, which can change them.", "The remaining notes are on the crystal's structure and ground state.", "The gap in r²SCAN+rVV10 is typically 20 to 30% too narrow, by our tests.", "With spin–orbit coupling a gap in r²SCAN+rVV10 is usually too narrow, so it needn't be nearer the real one than the gap without."], "values": {"gap_slope_with_pressure_meV_per_GPa": -66.2, "gap_slope_with_log_volume_eV": 3.13, "least_direct_gap_slope_with_log_volume_eV": 1.83, "hydrostatic_bulk_modulus_GPa": 47.3}, "structure": {"cell": {"a": 4.319, "c": 10.655}, "sites": [["Ca", "1a", 0, 0, 0], ["Ca", "2d", "1/3", "2/3", 0.3549], ["Te", "2d", "1/3", "2/3", 0.8229], ["S", "1b", 0, 0, 0.5]], "relaxed_in": "r²SCAN+rVV10", "starting_structure": "a calculated one from the Open Quantum Materials Database"}, "ground_state": {"method": "r²SCAN+rVV10", "program": "dft", "energy_above_hull_meV_per_atom": 46, "band_gap_eV": 1.73, "band_gap_with_spin_orbit_eV": 1.46, "magnetic_order": "none"}, "notes_on_the_results": {"notes": ["With 2% less and more volume (steps of 0.02 in ln V), and the shape and atoms relaxed, the pressure changes by +0.98 and −0.91 GPa, which is a bulk modulus of 47.3 GPa. Each 1% of volume changes a by 0.34% and c by 0.32%.", "The r²SCAN+rVV10 gap changes by −65 meV when squeezed and by +60 meV when stretched, so dE/d ln V is 3.13 eV and dE/dP is −66.2 meV per GPa.", "The least direct gap changes by −38 meV when squeezed and by +35 meV when stretched, so its dE/d ln V is 1.83 eV and its dE/dP is −38.6 meV per GPa."]}, "run_times": {"this_property": ["r²SCAN+rVV10 relaxation in a fixed cell, 5 runs (6 atoms, 243 k-points): from 5 s to 8 s (both of those: 3 steps) on 16 vCPUs (AMD EPYC), summing to 31 s.", "r²SCAN+rVV10 single point with band energies, 3 runs (6 atoms, 81 k-points, bands at 34 k-points): 9 to 10 s each on 4 vCPUs (AMD EPYC), summing to 28 s.", "Together these used 10 vCPU-minutes."]}}